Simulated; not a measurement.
{"material": "amorphous In₂O₃ on monolayer WSe₂", "family": "amorphous insulators on monolayer channels", "design": {"channel": "WSe2", "host": "In", "guest": null, "share": 0.2, "nitrogen": 0}, "what": "one periodic stack of amorphous In₂O₃ and monolayer WSe₂, with two interfaces", "formula": "In56W12H8O88Se24", "method": "A stack is periodic, with one perfect trigonal prismatic sheet of 12 formula units between the two faces of a film of the insulator. The film was melted and quenched alone by the learned potential PET-MAD, with every mass set to 25 u, and four hydrogens on each face, which extra anions balance (two H₂O in an oxide). Restraints kept it within 21 Å, the anions apart, and each hydrogen on an anion near its face. That potential, with D3's dispersion, laid the sheet on the film and set the stack's height. Then r²SCAN+rVV10 relaxed its atoms for up to about eight steps at Γ, and r²SCAN at one other k-point lined up the sheet and the film's middle by the potentials at their atoms. The insulator's edges are medians over 6 cells of the glass alone, which PET-MAD quenched and r²SCAN relaxed. They are from PBE0 with 1/ε∞ of exact exchange, in one snapshot of PET-MAD's zero-point and 300 K vibrations. The sheet is cut from the 2H crystal, as r²SCAN+rVV10 relaxes that. Its edges are the free sheet's in HSE06, each moved as spin–orbit coupling moves r²SCAN's. The code is our DFT code, but for the crystal, the spin–orbit shifts and the glass's ε∞, which are VASP's.", "check_against_measurements": {"summary": "This method failed its check, against 20 barriers for holes by photoemission on MoS₂ and WS₂ of one or more layers. A change of insulator was 1.31 eV off (root mean square), where 0.5 was allowed and predicting no change gives 1.28. The values were 1.0 eV off, and the worst, one each of TiO₂ and ZnO, 2.5 eV. Three changes of channel on silica were 0.95 eV off, against 0.57. Six conduction edges by internal photoemission were from 0.4 eV too low to 1.4 eV too high. These figures are from before hydrogen was tethered to the anions in the melt. The channel's gap, which the barrier for electrons subtracts, is unchecked, as are the density, the permittivity and the bonds.", "properties": {}}, "caveats": ["The barriers rest on the dipoles of the film's faces, which the potential and the assumed amount of hydrogen set, and the standard errors leave that out. The potential feels no long-range field, and nothing keeps a film unpolarised. So a stack's barriers are for the film's middle, between faces whose own can differ by 2 eV. An insulator that is grown on a sheet may meet it quite differently, and its screening of the sheet's gap isn't included.", "A stack has a gap if r²SCAN gives it over 0.3 eV at its one k-point. The others are averaged in, and the mean is unsound if they are the majority.", "By our own rule, a cell is partly crystallised if its cations' strongest Bragg peak is over half a perfect crystal's. Glassy ones have 0.15 to 0.4 of it, and some lie between.", "The hybrid's gaps of these glasses can miss those of real films by about 2 eV either way. Silica's is 9.9 eV against a measured 8.9 (Afanas'ev and Stesmans, 2000).", "The quick quench leaves defects in some films, such as molecules of water, or silicon with under four anions."], "this_stack": {"electron_barrier_ev": -1.418, "hole_barrier_ev": 2.008, "r2scan_gap_at_one_k_point_ev": 1.205}, "mean_of_all_stacks": {"electron_barrier_ev": -1.745, "hole_barrier_ev": 2.335, "percent_with_a_gap": 100.0}, "partly_crystallised": false, "strongest_bragg_peak_of_the_cations": 0.349, "closest_pair_across_without_hydrogen": {"atoms": "Se–O", "angstrom": 2.88}, "hydrogens_on_no_anion": 0, "oxygens_with_two_or_more_hydrogens": 0, "quench_ps": 15.9, "structure_from_learned_potential": {"lattice_angstrom": [[11.424, 0.0, 0.0], [-5.712, 9.894, 0.0], [0.0, 0.0, 26.21]], "sites_fractional": [["W", 0.181, 0.6551, 0.0618], ["Se", 0.8496, 0.324, 0.9975], ["Se", 0.8489, 0.3224, 0.1238], ["W", 0.3486, 0.9885, 0.0617], ["Se", 0.0147, 0.6563, 0.9983], ["Se", 0.0144, 0.655, 0.1255], ["W", 0.1837, 0.1546, 0.0621], ["Se", 0.8458, 0.8185, 0.0001], ["Se", 0.848, 0.8222, 0.1261], ["W", 0.3489, 0.4904, 0.0621], ["Se", 0.0169, 0.1545, 0.9988], ["Se", 0.0169, 0.1559, 0.1234], ["W", 0.5148, 0.8214, 0.0617], ["Se", 0.1834, 0.4899, 0.9981], ["Se", 0.1813, 0.4887, 0.1254], ["W", 0.5163, 0.3217, 0.0619], ["Se", 0.1815, 0.9881, 0.9984], ["Se", 0.1834, 0.989, 0.1259], ["W", 0.6796, 0.6536, 0.0632], ["Se", 0.3483, 0.3217, 0.9993], ["Se", 0.3508, 0.324, 0.1247], ["W", 0.8478, 0.9876, 0.0618], ["Se", 0.5154, 0.655, 0.9985], ["Se", 0.514, 0.6561, 0.1263], ["W", 0.6828, 0.1554, 0.0604], ["Se", 0.3478, 0.8215, 0.9986], ["Se", 0.3483, 0.8218, 0.1253], ["W", 0.8477, 0.4894, 0.0616], ["Se", 0.5148, 0.1551, 0.9976], ["Se", 0.5177, 0.1546, 0.124], ["W", 0.0154, 0.8222, 0.0626], ["Se", 0.6802, 0.4888, 0.9987], ["Se", 0.6813, 0.4875, 0.1262], ["W", 0.0165, 0.3238, 0.061], ["Se", 0.6819, 0.9869, 0.9977], ["Se", 0.6818, 0.9897, 0.1247], ["O", 0.5977, 0.0589, 0.3255], ["In", 0.859, 0.3894, 0.4454], ["O", 0.9817, 0.0059, 0.7925], ["In", 0.6603, 0.1426, 0.7878], ["O", 0.6918, 0.6888, 0.698], ["In", 0.6043, 0.5788, 0.8491], ["In", 0.842, 0.0521, 0.4849], ["O", 0.0481, 0.6896, 0.5515], ["O", 0.0477, 0.5063, 0.6264], ["O", 0.3324, 0.3458, 0.5211], ["O", 0.4327, 0.429, 0.8938], ["In", 0.8388, 0.5362, 0.5607], ["In", 0.2027, 0.6935, 0.4914], ["O", 0.9189, 0.1916, 0.2302], ["O", 0.5466, 0.024, 0.6142], ["In", 0.5178, 0.8536, 0.5686], ["In", 0.6908, 0.6911, 0.5068], ["O", 0.518, 0.541, 0.2275], ["O", 0.7064, 0.8672, 0.2536], ["In", 0.1536, 0.0028, 0.6723], ["O", 0.1964, 0.1802, 0.4306], ["O", 0.7709, 0.586, 0.8835], ["O", 0.7635, 0.4337, 0.6279], ["O", 0.6404, 0.3785, 0.3167], ["In", 0.223, 0.6979, 0.8565], ["O", 0.6632, 0.0334, 0.5218], ["O", 0.7086, 0.2269, 0.2403], ["O", 0.171, 0.6774, 0.345], ["O", 0.9448, 0.2457, 0.4396], ["In", 0.4487, 0.2554, 0.7722], ["O", 0.3835, 0.0078, 0.3908], ["O", 0.4577, 0.7386, 0.3378], ["O", 0.2021, 0.0306, 0.5296], ["In", 0.5143, 0.7918, 0.8058], ["O", 0.6928, 0.9725, 0.4246], ["O", 0.8437, 0.2177, 0.6183], ["O", 0.8491, 0.5103, 0.7266], ["O", 0.186, 0.9195, 0.7464], ["In", 0.56, 0.6765, 0.2857], ["In", 0.834, 0.8461, 0.6357], ["In", 0.9627, 0.7375, 0.8749], ["In", 0.1833, 0.503, 0.6826], ["O", 0.4597, 0.0787, 0.7738], ["In", 0.1938, 0.7213, 0.6132], ["O", 0.5009, 0.3394, 0.4168], ["In", 0.0884, 0.7268, 0.2811], ["O", 0.2799, 0.895, 0.2721], ["O", 0.0149, 0.3453, 0.7161], ["In", 0.6907, 0.0231, 0.6699], ["O", 0.9168, 0.7209, 0.7934], ["O", 0.8188, 0.7131, 0.5752], ["In", 0.1599, 0.3289, 0.4713], ["In", 0.5305, 0.2042, 0.3647], ["O", 0.6158, 0.648, 0.4321], ["O", 0.6062, 0.427, 0.8039], ["In", 0.3417, 0.3394, 0.6666], ["O", 0.6909, 0.5051, 0.5061], ["In", 0.0615, 0.1964, 0.2819], ["O", 0.5278, 0.8581, 0.7188], ["O", 0.4384, 0.102, 0.4871], ["O", 0.2975, 0.21, 0.8247], ["O", 0.0199, 0.8152, 0.3349], ["O", 0.6658, 0.9942, 0.8284], ["In", 0.3846, 0.8707, 0.3381], ["In", 0.8098, 0.4947, 0.8083], ["O", 0.3579, 0.2025, 0.3258], ["O", 0.857, 0.3709, 0.5271], ["O", 0.1655, 0.3409, 0.3337], ["O", 0.3273, 0.8386, 0.5492], ["In", 0.8436, 0.9945, 0.8494], ["O", 0.503, 0.5162, 0.6257], ["O", 0.8667, 0.885, 0.4953], ["In", 0.8632, 0.3639, 0.6781], ["In", 0.88, 0.8779, 0.3052], ["In", 0.5359, 0.0069, 0.4533], ["In", 0.1244, 0.4795, 0.3683], ["O", 0.8923, 0.1714, 0.8939], ["O", 0.3241, 0.7657, 0.7892], ["O", 0.182, 0.6881, 0.6983], ["O", 0.8768, 0.0638, 0.3237], ["O", 0.5418, 0.2503, 0.5671], ["In", 0.6547, 0.5337, 0.379], ["O", 0.3482, 0.5038, 0.711], ["In", 0.1652, 0.0048, 0.8142], ["O", 0.709, 0.7896, 0.819], ["O", 0.3843, 0.7935, 0.4444], ["In", 0.2811, 0.4024, 0.8369], ["O", 0.1959, 0.3564, 0.6139], ["In", 0.3645, 0.5191, 0.567], ["O", 0.0825, 0.2798, 0.8115], ["O", 0.9627, 0.8205, 0.6886], ["In", 0.0269, 0.7062, 0.731], ["In", 0.0216, 0.7007, 0.3967], ["In", 0.8339, 0.8268, 0.7521], ["O", 0.443, 0.1973, 0.2271], ["O", 0.0632, 0.5519, 0.4357], ["O", 0.717, 0.184, 0.7139], ["O", 0.0226, 0.983, 0.6049], ["O", 0.3549, 0.6682, 0.6204], ["O", 0.9508, 0.5589, 0.2464], ["O", 0.0055, 0.5726, 0.8484], ["In", 0.6636, 0.5016, 0.6728], ["O", 0.0543, 0.0108, 0.2636], ["O", 0.1869, 0.501, 0.5233], ["O", 0.2733, 0.918, 0.6459], ["In", 0.4635, 0.6806, 0.415], ["O", 0.021, 0.1965, 0.5293], ["O", 0.2993, 0.1636, 0.6227], ["In", 0.4744, 0.3757, 0.2699], ["In", 0.3762, 0.0504, 0.5791], ["O", 0.7969, 0.311, 0.8274], ["O", 0.6801, 0.2164, 0.4186], ["O", 0.8511, 0.9963, 0.7032], ["O", 0.1924, 0.1775, 0.714], ["In", 0.9921, 0.3709, 0.8522], ["In", 0.3203, 0.3295, 0.3772], ["In", 0.5061, 0.6806, 0.6751], ["O", 0.2812, 0.4823, 0.4176], ["O", 0.8297, 0.5342, 0.4029], ["In", 0.1697, 0.1751, 0.5698], ["O", 0.6561, 0.8514, 0.624], ["O", 0.4736, 0.4916, 0.3361], ["In", 0.2532, 0.0358, 0.449], ["O", 0.913, 0.3507, 0.3459], ["O", 0.9624, 0.9294, 0.8909], ["O", 0.5142, 0.6929, 0.5272], ["O", 0.1895, 0.5006, 0.8765], ["In", 0.0198, 0.358, 0.5728], ["O", 0.7305, 0.693, 0.3243], ["O", 0.5021, 0.3312, 0.7014], ["O", 0.1674, 0.8607, 0.8663], ["In", 0.3532, 0.8902, 0.726], ["O", 0.4471, 0.5837, 0.8128], ["In", 0.5046, 0.3217, 0.4984], ["In", 0.2576, 0.0662, 0.2671], ["O", 0.1163, 0.826, 0.4582], ["O", 0.4269, 0.785, 0.886], ["In", 0.7204, 0.0487, 0.2671], ["In", 0.0128, 0.8575, 0.5361], ["In", 0.8199, 0.4031, 0.2903], ["O", 0.253, 0.2637, 0.2425], ["In", 0.0207, 0.175, 0.7404], ["In", 0.6902, 0.1998, 0.57], ["In", 0.7985, 0.1433, 0.3776], ["H", 0.2574, 0.2844, 0.2066], ["H", 0.9329, 0.1582, 0.1983], ["H", 0.7622, 0.2533, 0.2093], ["H", 0.5191, 0.1828, 0.2323], ["H", 0.804, 0.1581, 0.9019], ["H", 0.0066, 0.9773, 0.9217], ["H", 0.4348, 0.3457, 0.8927], ["H", 0.4637, 0.8796, 0.8934]]}, "structure_after_r2scan": {"lattice_angstrom": [[11.424, 0.0, 0.0], [-5.712, 9.894, 0.0], [0.0, 0.0, 26.21]], "sites_fractional": [["W", 0.2324, 0.6576, 0.0638], ["Se", 0.9009, 0.3292, 0.9996], ["Se", 0.9002, 0.3263, 0.1259], ["W", 0.3992, 0.9922, 0.0642], ["Se", 0.0666, 0.6599, 0.0001], ["Se", 0.0667, 0.6584, 0.1281], ["W", 0.2338, 0.1579, 0.0638], ["Se", 0.8986, 0.8206, 0.0022], ["Se", 0.8984, 0.8249, 0.128], ["W", 0.4002, 0.494, 0.0635], ["Se", 0.0681, 0.1587, 0.9996], ["Se", 0.0673, 0.1598, 0.1257], ["W", 0.5658, 0.8239, 0.063], ["Se", 0.2348, 0.4935, 0.9991], ["Se", 0.2329, 0.4914, 0.1276], ["W", 0.568, 0.3255, 0.0643], ["Se", 0.2326, 0.9913, 0.0002], ["Se", 0.2339, 0.9929, 0.1286], ["W", 0.7298, 0.6559, 0.0648], ["Se", 0.4009, 0.3251, 0.001], ["Se", 0.4014, 0.3277, 0.1268], ["W", 0.8993, 0.9915, 0.0632], ["Se", 0.5664, 0.6578, 0.9991], ["Se", 0.5648, 0.6592, 0.1282], ["W", 0.7334, 0.1585, 0.0623], ["Se", 0.3983, 0.8253, 0.0006], ["Se", 0.4, 0.8246, 0.1275], ["W", 0.8988, 0.494, 0.064], ["Se", 0.5651, 0.1584, 0.9996], ["Se", 0.5686, 0.158, 0.1268], ["W", 0.0677, 0.8256, 0.0649], ["Se", 0.7318, 0.4918, 0.0002], ["Se", 0.7325, 0.4915, 0.129], ["W", 0.0677, 0.3271, 0.0626], ["Se", 0.7326, 0.99, 0.999], ["Se", 0.7313, 0.9913, 0.126], ["O", 0.5928, 0.0596, 0.324], ["In", 0.8516, 0.3894, 0.444], ["O", 0.9644, 0.0065, 0.7937], ["In", 0.6391, 0.1439, 0.7875], ["O", 0.6771, 0.6881, 0.6972], ["In", 0.5823, 0.5773, 0.8481], ["In", 0.8299, 0.0511, 0.4848], ["O", 0.0349, 0.689, 0.5507], ["O", 0.0323, 0.5056, 0.6252], ["O", 0.3192, 0.3443, 0.5203], ["O", 0.4107, 0.4302, 0.8942], ["In", 0.8265, 0.5344, 0.5603], ["In", 0.1917, 0.6936, 0.491], ["O", 0.9123, 0.1603, 0.2223], ["O", 0.5327, 0.024, 0.6139], ["In", 0.5042, 0.8536, 0.5682], ["In", 0.6784, 0.6892, 0.5076], ["O", 0.5227, 0.5441, 0.2287], ["O", 0.7042, 0.8654, 0.2547], ["In", 0.1377, 0.002, 0.6722], ["O", 0.1856, 0.1788, 0.4287], ["O", 0.7478, 0.58, 0.8815], ["O", 0.7476, 0.43, 0.6269], ["O", 0.6351, 0.3787, 0.3171], ["In", 0.2016, 0.6983, 0.8563], ["O", 0.6515, 0.0327, 0.5215], ["O", 0.7289, 0.2347, 0.2414], ["O", 0.1662, 0.6782, 0.3436], ["O", 0.9359, 0.2447, 0.4392], ["In", 0.4241, 0.2561, 0.7708], ["O", 0.3776, 0.0068, 0.3902], ["O", 0.4526, 0.74, 0.3383], ["O", 0.1905, 0.0305, 0.5286], ["In", 0.4941, 0.7905, 0.805], ["O", 0.6834, 0.9719, 0.4239], ["O", 0.8299, 0.2164, 0.6176], ["O", 0.8303, 0.5086, 0.7255], ["O", 0.1679, 0.918, 0.746], ["In", 0.5571, 0.6775, 0.2873], ["In", 0.8195, 0.8445, 0.6351], ["In", 0.9376, 0.7376, 0.8738], ["In", 0.1697, 0.5038, 0.6816], ["O", 0.44, 0.0803, 0.7712], ["In", 0.1792, 0.7209, 0.6127], ["O", 0.4902, 0.3373, 0.4162], ["In", 0.0875, 0.7303, 0.2794], ["O", 0.2785, 0.8968, 0.2707], ["O", 0.0018, 0.3444, 0.7139], ["In", 0.6755, 0.0219, 0.6701], ["O", 0.8972, 0.7213, 0.7923], ["O", 0.8064, 0.7115, 0.575], ["In", 0.1485, 0.3269, 0.4703], ["In", 0.5231, 0.204, 0.3641], ["O", 0.6024, 0.6437, 0.4335], ["O", 0.5849, 0.4296, 0.8004], ["In", 0.3278, 0.3391, 0.6656], ["O", 0.678, 0.5029, 0.506], ["In", 0.0589, 0.1977, 0.2788], ["O", 0.5104, 0.8563, 0.718], ["O", 0.428, 0.1014, 0.4865], ["O", 0.2775, 0.2091, 0.8253], ["O", 0.0151, 0.8145, 0.3336], ["O", 0.6458, 0.9935, 0.8261], ["In", 0.3818, 0.8734, 0.3363], ["In", 0.7878, 0.4937, 0.8077], ["O", 0.3515, 0.2018, 0.3246], ["O", 0.8449, 0.3696, 0.5261], ["O", 0.1602, 0.3446, 0.3302], ["O", 0.3136, 0.8383, 0.5492], ["In", 0.8202, 0.9923, 0.8494], ["O", 0.4889, 0.5155, 0.6249], ["O", 0.8543, 0.8838, 0.4949], ["In", 0.8486, 0.3625, 0.6775], ["In", 0.877, 0.8795, 0.3055], ["In", 0.5263, 0.0071, 0.4525], ["In", 0.1188, 0.481, 0.3671], ["O", 0.8805, 0.1727, 0.8934], ["O", 0.303, 0.7649, 0.7886], ["O", 0.164, 0.6864, 0.6974], ["O", 0.875, 0.069, 0.3232], ["O", 0.5271, 0.249, 0.5667], ["In", 0.6461, 0.5334, 0.3801], ["O", 0.3343, 0.503, 0.7099], ["In", 0.1488, 0.0046, 0.8134], ["O", 0.6881, 0.7874, 0.8177], ["O", 0.3754, 0.793, 0.446], ["In", 0.2593, 0.4044, 0.8391], ["O", 0.1818, 0.3551, 0.6131], ["In", 0.3508, 0.518, 0.5663], ["O", 0.0645, 0.2856, 0.8106], ["O", 0.9476, 0.8198, 0.688], ["In", 0.0097, 0.7046, 0.7313], ["In", 0.0151, 0.7004, 0.3953], ["In", 0.8166, 0.8283, 0.7518], ["O", 0.446, 0.1975, 0.2267], ["O", 0.0563, 0.5529, 0.4348], ["O", 0.7054, 0.1833, 0.7141], ["O", 0.0081, 0.9818, 0.6039], ["O", 0.3401, 0.6673, 0.6199], ["O", 0.9479, 0.5616, 0.2459], ["O", 0.9857, 0.5735, 0.8454], ["In", 0.6512, 0.5001, 0.6737], ["O", 0.0516, 0.0112, 0.2633], ["O", 0.1745, 0.4996, 0.5226], ["O", 0.2574, 0.9171, 0.6454], ["In", 0.4538, 0.6809, 0.4154], ["O", 0.0081, 0.1948, 0.5288], ["O", 0.284, 0.1621, 0.6226], ["In", 0.4725, 0.3752, 0.2693], ["In", 0.3625, 0.0499, 0.5794], ["O", 0.7758, 0.3111, 0.827], ["O", 0.6714, 0.2156, 0.4181], ["O", 0.8377, 0.9971, 0.7026], ["O", 0.1797, 0.1779, 0.7148], ["In", 0.9705, 0.3715, 0.8529], ["In", 0.3113, 0.329, 0.3755], ["In", 0.4922, 0.6797, 0.6743], ["O", 0.2717, 0.4801, 0.4166], ["O", 0.8218, 0.5363, 0.404], ["In", 0.1562, 0.1736, 0.5692], ["O", 0.6422, 0.8512, 0.6236], ["O", 0.4674, 0.4914, 0.3357], ["In", 0.244, 0.0353, 0.448], ["O", 0.9062, 0.3546, 0.3478], ["O", 0.9195, 0.915, 0.8943], ["O", 0.5024, 0.6927, 0.5275], ["O", 0.1664, 0.5015, 0.8789], ["In", 0.0064, 0.3566, 0.5721], ["O", 0.726, 0.698, 0.3281], ["O", 0.4872, 0.3275, 0.6995], ["O", 0.1434, 0.8607, 0.8666], ["In", 0.3357, 0.8894, 0.7254], ["O", 0.4239, 0.5822, 0.8123], ["In", 0.4921, 0.3204, 0.4976], ["In", 0.2559, 0.0676, 0.2642], ["O", 0.1066, 0.8261, 0.4574], ["O", 0.4068, 0.7852, 0.8841], ["In", 0.7188, 0.0478, 0.2665], ["In", 0.001, 0.8571, 0.5353], ["In", 0.817, 0.4097, 0.2911], ["O", 0.2529, 0.2646, 0.2401], ["In", 0.0064, 0.1756, 0.741], ["In", 0.6767, 0.1999, 0.5696], ["In", 0.7903, 0.1429, 0.3767], ["H", 0.2577, 0.289, 0.2045], ["H", 0.9165, 0.0912, 0.2025], ["H", 0.7886, 0.2608, 0.2119], ["H", 0.5202, 0.1803, 0.2323], ["H", 0.7978, 0.1586, 0.9091], ["H", 0.9843, 0.9764, 0.9192], ["H", 0.4128, 0.3466, 0.8944], ["H", 0.4456, 0.8795, 0.8929]]}, "definitions": "The barrier for holes is the channel's valence edge less the insulator's, and that for electrons is the insulator's conduction edge less the channel's. By our own rule, the glass's valence edge passes over one filled level for every 20 anions, which in oxides usually puts it 0.2 to 0.7 eV under the highest, and with nitrogen can put it further. Its conduction edge passes over up to as many empty levels that are spread over fewer than ten atoms.", "run_times": ["r²SCAN and HSE06 on the channel in our DFT code, 2 runs (3 to 12 atoms): 24 to 45 s each on 16 vCPUs (AMD EPYC, Intel Xeon).", "melt, quench and vibrations of the glass with PET-MAD, 6 runs (115 atoms): 1,498 to 3,510 s each on 4 vCPUs (AMD EPYC, Intel Xeon).", "r²SCAN relaxation of the glass in our DFT code, 6 runs (115 atoms): 99 to 531 s each on 16 vCPUs (AMD EPYC, Intel Xeon).", "levels of the glass in our DFT code, once with HSE06 and twice with dielectric-dependent PBE0, 6 runs (115 atoms): 359 to 813 s each on 16 vCPUs (AMD EPYC, Intel Xeon).", "melt and quench of the film with PET-MAD, 16 runs (152 atoms): 2,346 to 2,869 s each on 4 vCPUs (AMD EPYC).", "relaxation of the sheet on the film with PET-MAD and D3, 16 runs (188 atoms): 472 to 1,259 s each on 4 vCPUs (AMD EPYC).", "r²SCAN+rVV10 relaxation of the stack in our DFT code, 16 runs (188 atoms): 84 to 374 s each on 16 vCPUs (AMD EPYC, Intel Xeon)."]}